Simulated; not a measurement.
{"material": "amorphous Ge₂₇Sb₁₀Se₃₄Te₂₉", "nominal_atomic_percent": {"Ge": 27.0, "Sb": 10.0, "Se": 34.0, "Te": 29.0}, "how_its_cells_were_made": "A learned potential (a NEP) cooled 6 melts of about 100 atoms (starting temperature 1200 K) at 0.7 K/ps, under 0.3 GPa, and another, PET-MAD, annealed them. VASP, in r²SCAN+rVV10 without spin, then relaxed each glass's atoms and volume at 0 K. The melts were cooled under a load, which was chosen to bring six trial glasses near their measured densities. So fast a quench leaves more disorder than a real glass has, and the composition may really crystallise or unmix.", "cell": "Number 5 of 6. One cell's values scatter about the glass's.", "atoms_in_the_cell": {"Ge": 27, "Sb": 10, "Se": 34, "Te": 29}, "structure": {"method": "A learned potential's quench, last relaxed in r²SCAN+rVV10 by our DFT code.", "cubic_cell_side_angstrom": 14.693, "positions_angstrom": {"Ge": [[2.06, 10.22, 7.11], [4.37, 14.15, 10.52], [8.25, 11.31, 5.03], [1.03, 4.14, 13.6], [8.22, 4.41, 4.82], [8.98, 4.27, 0.27], [6.57, 1.33, 4.03], [6.16, 6.35, 10.52], [1.89, 6.88, 0.12], [12.14, 3.35, 13.37], [1.47, 14.25, 14.04], [12.31, 0.09, 0.71], [6.55, 4.96, 3.08], [8.31, 6.2, 8.24], [2.51, 7.01, 8.85], [14.04, 0.3, 9.07], [11.78, 5.32, 6.12], [6.67, 13.92, 7.63], [14.06, 8.95, 9.34], [14.63, 13.5, 2.96], [1.64, 2.58, 11.73], [3.82, 3.68, 9.55], [12.08, 1.8, 10.4], [4.99, 8.31, 5.83], [5.29, 7.43, 0.49], [7.68, 9.45, 13.27], [6.57, 6.31, 13.03]], "Sb": [[11.39, 9.14, 12.37], [0.98, 1.64, 5.32], [7.98, 1.14, 10.82], [11.56, 12.42, 3.89], [9.55, 14.21, 7.28], [13.23, 6.41, 2.15], [0.73, 5.73, 5.61], [7.51, 11.76, 10.49], [7.73, 14.42, 2.11], [4.86, 0.19, 14.43]], "Se": [[13.76, 4.09, 6.82], [3.03, 4.78, 0.06], [13.1, 3.92, 11.28], [3.68, 6.13, 10.77], [6.71, 9.48, 0.73], [3.3, 8.69, 14.37], [7.4, 2.52, 5.97], [9.54, 10.94, 12.84], [0.38, 9.83, 11.35], [7.32, 8.1, 9.26], [2.72, 9.2, 5.09], [14.38, 10.0, 7.25], [2.4, 12.58, 7.03], [9.37, 11.55, 7.16], [0.23, 6.37, 13.18], [14.02, 11.4, 3.76], [6.02, 1.13, 9.01], [8.78, 7.4, 12.84], [5.42, 12.19, 8.91], [2.55, 1.32, 0.44], [10.87, 5.3, 13.92], [8.71, 13.58, 4.37], [8.19, 6.54, 5.9], [0.17, 6.71, 9.24], [9.79, 14.1, 9.86], [3.96, 2.16, 11.76], [6.89, 4.51, 9.09], [14.46, 13.02, 0.55], [5.94, 10.11, 11.8], [7.07, 13.74, 12.22], [0.97, 7.36, 2.28], [3.22, 9.28, 8.98], [1.35, 3.39, 9.55], [8.08, 6.02, 1.6]], "Te": [[12.75, 12.69, 9.36], [5.31, 13.03, 1.87], [4.94, 14.42, 5.51], [10.84, 5.58, 8.89], [5.76, 10.8, 4.8], [12.55, 14.03, 6.88], [2.21, 14.37, 3.69], [12.62, 8.95, 1.03], [3.32, 5.4, 7.0], [10.75, 12.6, 1.16], [3.4, 12.73, 13.22], [12.82, 7.46, 4.79], [12.78, 0.56, 3.52], [1.34, 3.85, 3.6], [9.96, 8.91, 1.57], [9.86, 2.3, 1.69], [5.09, 2.88, 2.51], [10.27, 2.85, 8.68], [13.97, 2.99, 0.53], [7.07, 3.71, 13.32], [1.88, 13.38, 9.41], [10.19, 9.66, 4.27], [10.75, 1.21, 12.81], [10.68, 3.8, 4.13], [3.54, 1.84, 6.65], [11.45, 8.97, 9.44], [13.26, 11.34, 12.26], [4.77, 6.86, 3.45], [0.1, 0.47, 12.05]]}}, "density": {"method": "The volume that VASP's r²SCAN+rVV10 gave after the learned potential's quench.", "known_error": "It was about 4% under the measured density in 32 chalcogenide glasses and films.", "g_per_cm3": 5.01}, "thermal_conductivity": {"method": "Calculated by the harmonic theory of Allen and Feldman, in r²SCAN+rVV10 without spin, by our plane-wave PAW DFT code. That relaxed the cell's atoms again at its volume, to 0.003 eV/Å, and found its force constants by perturbation theory, at 300 eV and Γ. They were interpolated to 4×4×4 wavevectors, with the long-ranged forces of the Born charges. A mode's diffusivity sums its couplings to the others by the heat flux, and we gave that sum's delta function a Gaussian's standard deviation of 0.33 meV, which is four spacings of the lower half of the modes. The modes have Bose–Einstein statistics, and the structure is frozen at every temperature. Anharmonicity, the long free paths of sound waves, any electrons' heat and a film's interfaces are left out.", "known_error": "It usually reads low, and it failed its check on changes. For about 35 chalcogenide glasses and films at room temperature, it gave a median of about 0.75 of the measured value, and 0.6 to 1.15 for eight in ten. Most bulk selenides read about 0.7, as did Ge₂Sb₂Te₅, the best-measured film, while one laboratory's films and two Te-rich glasses mostly read high. It followed the changes among bulk Ge–Ga–Se glasses, but among like tellurides it did worse than assuming none. Other temperatures are unchecked, and many such glasses soften or crystallise below 600 K.", "at_300_k_w_per_m_k": 0.149, "along_x_y_and_z_at_300_k_w_per_m_k": [0.173, 0.125, 0.15], "by_temperature_w_per_m_k": {"100 K": 0.138, "150 K": 0.145, "200 K": 0.147, "250 K": 0.149, "300 K": 0.149, "400 K": 0.15, "500 K": 0.151, "600 K": 0.151}}, "dielectric_response": {"method": "Perturbation theory in r²SCAN+rVV10 by our DFT code, on one shifted k-point, with the ions' part from the harmonic modes at Γ. One soft mode can dominate that part in a cell.", "known_error": "These weren't checked against measurements, and defect levels in a quenched cell's gap can inflate them. In 99 chalcogenide cells the electronic constant was a median 6% above that of a method in VASP, and the static one 9%. In this cell, the program warned that the k-points may be too few for this response.", "electronic_dielectric_constant": 12.5, "static_dielectric_constant": 24.7, "mean_born_charges_e": {"Ge": 2.39, "Sb": 3.1, "Se": -1.77, "Te": -1.23}}, "run_times": ["r²SCAN+rVV10 relaxation, perturbation theory with a field and Allen–Feldman sums in our DFT code (100 atoms): 1,271 s on 16 vCPUs (AMD EPYC)."]}